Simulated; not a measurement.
{"formula": "Sc3CrS6", "space_group": "R-3", "property": "relaxed structure and formation energy", "method": {"name": "r²SCAN", "program": "dft", "known_error": "On compounds other than oxides and halides in our tests, it missed measured formation enthalpies by 0.06 eV per atom and volumes by 1.6% on average. Its competing phases and elements may have used one too. Put on one zero, their energies agreed within 0.13 meV per atom in nine of ten, but about one magnetic run in fifty ended in another state."}, "notes": ["A learned potential took the relaxation's first steps, and DFT finished it. No distortion of lower symmetry was looked for, except any that an order of spins or orbitals brings, so the crystal may be unstable against one.", "The hull is built from a list of measured and predicted phases of these elements, in the same method. Most of those were relaxed by a learned potential and then loosely by DFT, which in a few left the potential's cell as it was.", "In our tests the cohesive energies of 22 transition metals missed by 0.4 eV per atom on average, and a compound carries its elements' errors in proportion.", "A label such as Sc1 counts that element's sites, in the structure's order.", "Our list of phases has no other structure of this formula, so none was compared.", "r²SCAN can choose the wrong magnetic order, or give one to a crystal that really has none."], "caution": "Some of these results are doubtful; see the notes after them.", "values": {"formation_energy_eV_per_atom": -1.857, "energy_above_hull_meV_per_atom": 54, "cohesive_energy_eV_per_atom": 5.19, "band_gap_eV": 1.1, "gap_is_direct": false, "least_direct_gap_eV": 1.35, "density_g_per_cm3": 3.12, "volume_Å3_per_atom": 20.19, "magnetic_order": "ferromagnetic", "kind_of_order_is_decided_in_this_method": true, "net_moment_μB_per_formula_unit": 3.0, "dimensions_of_bonding": 3, "is_polar": false, "nearest_neighbours_Å": {"Cr–S": 2.43, "Sc–S": 2.55}, "neighbours": {"Sc1": "6 S at 2.58 Å [ScS₆ octahedron]", "Sc2": "6 S (3 at 2.55 and 3 at 2.61 Å) and 1 Cr at 3.16 Å [ScS₆ octahedron, angles 81 to 102°]", "Cr": "6 S at 2.43 Å and 2 Sc at 3.16 Å [CrS₆ octahedron]", "S": "1 Cr at 2.43 Å and 3 Sc (1 at 2.55, 1 at 2.58 and 1 at 2.61 Å)"}, "shortest_distances_of_other_pairs_Å": {"Sc–Sc": 3.69}, "lowest_mixture_of_other_formulas": [{"formula": "Sc2S3", "space_group": "Fddd", "share_of_atoms": 0.667, "formation_energy_eV_per_atom": -2.197, "structure_is_from": "the Materials Project"}, {"formula": "ScCr3S6", "space_group": "C2/m", "share_of_atoms": 0.333, "formation_energy_eV_per_atom": -1.339, "structure_is_from": "our own calculations"}], "energy_above_that_mixture_meV_per_atom": 54}, "structure": {"cell": {"a": 6.378, "c": 17.191}, "sites": [["Sc", "3a", 0, 0, 0], ["Sc", "6c", 0, 0, 0.3163], ["Cr", "3b", 0, 0, 0.5], ["S", "18f", 0.0149, 0.3151, 0.5835]], "relaxed_in": "r²SCAN", "before_relaxation": {"source": "a calculated one from the Alexandria database", "space_group": "R-3", "cell": {"a": 6.385, "c": 17.148}, "sites": [["Sc", "3a", 0, 0, 0], ["Sc", "6c", 0, 0, 0.3173], ["Cr", "3b", 0, 0, 0.5], ["S", "18f", 0.0148, 0.3155, 0.5828]]}}, "notes_on_the_results": {"notes": ["Through its 6 S, Sc1 shares edges with 6 Sc, and corners with 6 Cr. Through its 6 S, Sc2 shares a face with 1 Cr, edges with 6 Sc, and corners with 3 Cr. Through its 6 S, Cr shares faces with 2 Sc, and corners with 12 Sc.", "The formation energy is relative to hcp Sc (ferromagnetic in r²SCAN, unlike the real metal; the moments lower that metal by about 40 meV per Sc atom), antiferromagnetic bcc Cr and orthorhombic S₈.", "The band gap is indirect, from Γ to the zone-boundary point k = (0, 0.5, 1). Both edges of the gap belong to the majority spin. The least direct gap within one spin lies at Γ. Here k is in the reciprocal axes of the conventional cell.", "Without a U, the gap in r²SCAN of a compound with moments on an open d shell can be several times too narrow."]}, "run_times": {"relaxation_and_ground_state": ["The learned potential PET-OMat, first guess at the structure, which DFT may not use (10 atoms): 11 s on 4 vCPUs (AMD EPYC).", "r²SCAN single point, 4 runs: from 6 s (10 atoms, 4×4×4 k-mesh, light settings) to 13 s (20 atoms, 32 k-points, spin-polarised, light settings) on 4 vCPUs (AMD EPYC), summing to 39 s.", "r²SCAN single point, 7 runs (spin-polarised): from 9 s (10 atoms, 256 k-points) to 73 s (40 atoms, 64 k-points) on 16 vCPUs (AMD EPYC), summing to 3.0 min.", "r²SCAN relaxation (10 atoms, 4×4×4 k-mesh, spin-polarised, 5 steps): 9 s on 16 vCPUs (AMD EPYC).", "r²SCAN single point with band energies, 2 runs (10 atoms, 256 k-points, spin-polarised): 8 s (bands at 10 k-points) and 15 s (bands at 68 k-points) on 16 vCPUs (AMD EPYC).", "Together these used 60 vCPU-minutes."]}}